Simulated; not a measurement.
{"formula": "Mg3AsN", "space_group": "Pm-3m", "property": "Seebeck coefficient against doping and temperature", "of": {"carriers": "electrons"}, "method": {"name": "Boltzmann equation at a constant relaxation time, on r²SCAN's bands with spin–orbit coupling", "program": "The DFT code and BoltzTraP2 26.3.1", "known_error": "In our only tests with gaps over 1 eV in r²SCAN, on three oxides and TiCoSb, whose gaps reach 2.2 eV, it fell short of all 14 measured coefficients, typically by a third."}, "notes": ["BoltzTraP2 interpolated the bands from 132 k-points that symmetry leaves distinct, and misses further points near the edges by about 2 meV.", "Each mass is that of one parabolic band with as many electrons and the same conductivity or Seebeck coefficient.", "While one sign of carrier conducts, the coefficient depends on how the relaxation time changes with energy, and not on its length. The second set of values has scattering in proportion to the density of states, which in doped crystals missed measurements by more, nearly always falling short, and sometimes had the wrong sign.", "The highest power factor is sought among the dopings of 10¹⁷ to 10²¹ per cm³ that give the coefficient the carriers' own sign, and leave the Fermi level within 0.5 eV of the gap.", "Doping only moves the Fermi level in the static crystal's bands, which is crude at 10²¹ per cm³. Phonon drag and polarons are left out, and whether the crystal can be so doped or so heated isn't calculated.", "The remaining notes are on the crystal's structure and ground state.", "The gap in r²SCAN is typically 20 to 30% too narrow, by our tests."], "structure": {"cell": {"a": 4.204}, "sites": [["Mg", "3c", 0, 0.5, 0.5], ["As", "1a", 0, 0, 0], ["N", "1b", 0.5, 0.5, 0.5]], "relaxed_in": "r²SCAN", "starting_structure": "a calculated one from the Materials Project"}, "values": {"net_doping_per_cm3": [1e+18, 1e+19, 1e+20, 1e+21], "seebeck_coefficient_microvolt_per_K": {"300 K": [-488, -295, -130, -36], "600 K": [-592, -395, -208, -70], "900 K": [-650, -452, -260, -101]}, "seebeck_coefficient_with_scattering_by_density_of_states_microvolt_per_K": {"300 K": [-408, -221, -86, -19], "600 K": [-523, -327, -152, -39], "900 K": [-585, -388, -201, -60]}, "conductivity_over_relaxation_time_1e18_per_ohm_m_s": {"300 K": [0.08, 0.8, 8.2, 77], "600 K": [0.081, 0.81, 8.1, 77], "900 K": [0.08, 0.8, 8.0, 76]}, "fermi_level_above_the_conduction_band_bottom_eV": {"300 K": [-0.07, -0.01, 0.08, 0.33], "600 K": [-0.21, -0.09, 0.05, 0.32], "900 K": [-0.37, -0.19, 0.0, 0.31]}, "conductivity_mass_in_electron_masses": {"300 K": [0.35, 0.35, 0.35, 0.36], "600 K": [0.35, 0.35, 0.35, 0.37], "900 K": [0.35, 0.35, 0.35, 0.37]}, "seebeck_mass_in_electron_masses": {"300 K": [0.96, 0.98, 1.1, 1.2], "600 K": [1.1, 1.1, 1.1, 1.2], "900 K": [1.1, 1.1, 1.1, 1.2]}, "highest_power_factor_over_relaxation_time_1e10_W_per_m_K2_s": {"300 K": 14, "600 K": 42, "900 K": 79}, "doping_at_that_power_factor_per_cm3": {"300 K": 1e+20, "600 K": 3e+20, "900 K": 7e+20}, "seebeck_coefficient_at_that_power_factor_microvolt_per_K": {"300 K": -112, "600 K": -123, "900 K": -122}, "gap_of_these_bands_eV": 2.01}, "ground_state": {"method": "r²SCAN", "program": "dft", "energy_above_hull_meV_per_atom": 0, "magnetic_order": "none"}, "notes_on_the_results": {"notes": ["The bands have a gap of 2.01 eV, against a gap of 2.08 eV without spin–orbit coupling.", "Within 0.3 eV of their bottom, the conduction bands have minima at Γ (one valley, shared by 2 bands), at M (3 valleys, 0.04 eV higher) and at Γ (one valley, 0.15 eV higher). Valleys with a barrier of under 15 meV between them count as one."]}, "run_times": {"this_property": ["r²SCAN+SOC single point with band energies, 4 runs (5 atoms, 128 k-points): from 7 s (bands at 28 k-points) to 12 s (bands at 49 k-points) on 4 vCPUs, summing to 37 s.", "BoltzTraP2, band interpolation and Boltzmann transport (5 atoms, 6 bands, 132 irreducible k-points): 13 s on 4 vCPUs (AMD EPYC).", "BoltzTraP2, band interpolation and search for valleys (5 atoms, 6 bands, 132 irreducible k-points): 13 s on 4 vCPUs (AMD EPYC).", "Together these used 4.2 vCPU-minutes."]}}